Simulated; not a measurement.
{"property": "core-level binding energies and their shifts (XPS)", "surface": "amorphous HfO₂ with 6.7 F per nm²", "species": "HBr (hydrogen bromide), after a reaction on the surface. It is split into Br (bonded to the surface's Hf) and H (bonded to the surface's O). Within the adsorbate 1 Br–H bond opened.", "structure_from": "r²SCAN+rVV10 in our DFT code relaxed it, after a search with a learned potential. That search was for the whole adsorbate and met this product on the way, so other products may lie lower, and the barrier to it wasn't calculated. In that functional it lies at -1.50 eV from the clean slab and the free adsorbate.", "series": ["Core levels of the products of the adsorption of the hydrides of Ge, As, Se and Br on amorphous HfO₂ with 6.7 F per nm², changing the element", "Core levels of the products of the adsorption of the hydrogen halides on amorphous HfO₂ with 6.7 F per nm², changing the halogen", "Core levels of the products of the adsorption of HBr on amorphous HfO₂, changing how the surface is ended"], "slab": "The slab was cut from a glass that the learned potential PET-MAD-S 1.6 quenched from the melt, and that r²SCAN+rVV10 relaxed to zero stress. Its lower part is held, and carries three split water molecules. That potential placed the water, and annealed the slab, and r²SCAN+rVV10 then chose among several forms. The top's F atoms took the places of the hydroxyls from four split water molecules. Here its cell has 55 O, 28 Hf, 8 F, 7 H and Br in all, on 1.19 nm², which makes 0.84 of the added species per nm². This is one patch of 1.2 nm² of one glass, whose sites differ from each other and from other patches'. The clean face is metastable, as a rearranged form of a slab of 97 atoms lies about 0.3 eV lower in r²SCAN+rVV10.", "definition": "A binding energy is the energy that takes one electron out of that atom's core shell, with the other electrons relaxed and the nuclei held, as in the main line of an X-ray photoelectron spectrum (XPS). It counts from the clean face's vacuum level, with the substrate's own lines held where they are on the clean face, as spectra are aligned in practice. A measured spectrum counts from the sample's Fermi level, and so lies several eV lower, so it's the distances between the lines here, the substrate's included, that compare with one. A shift is this line less the other, so that a positive one is a higher binding energy. Its initial-state part is the change in the depth of the shell's Kohn–Sham level without a hole, and its final-state part is the rest, which is negative where the hole is better screened. Satellites, multiplets and vibrations are left out.", "method": "Plane-wave PAW DFT in VASP 6.6.1, in r²SCAN, HSE06 and PBEsol, all on that one structure, with a cutoff of 450 eV, real-space projectors, Gaussian smearing of 0.05 eV, the Γ point, and the Coulomb kernel cut off across the vacuum. The PAW files are O, Hf_sv_GW, F, H and Br_GW. Each energy is the difference of two self-consistent total energies, with and without the hole (ΔSCF). The hole is spherical and has no spin, and the rest of the core is frozen. The runs have no spin. The electron leaves the slab. Our own classical correction turns the thin slab, with a hole in every cell, into a thick solid with one hole. It treats the hole as a charge in a layered dielectric (after Komsa and Pasquarello, Phys. Rev. Lett. 110, 095505, 2013), whose permittivity is the slab's own answer to a field in r²SCAN. With a hole the bands' fillings are held, with few or no empty bands, so VASP's warnings of too few bands and of their order are expected. The energy is minimised until a step gains under 3 meV, or for at most 16 steps (twice, if those still gain over 30), in PBEsol from the ground state's orbitals, and then in each other functional from the last one's. That aims at the state which grows out of the ground state, though where the hole pulls an empty level down, electrons can drift into it. Charges are Bader's, from critic2, and count the hole's own. They're only a rough guide to a shift, since a hole makes its atom's basin swell, and the border between two atoms of one element moves easily. So a species' gain of Bader electrons overstates what the hole draws from the slab, most of all where its atom is bonded to the surface. A bond here is a distance within about 0.4 Å of the sum of two covalent radii.", "scale": "The calculation gives only differences, so each functional is made to match one measured line of each element, which no shift depends on: Br 3d5/2 at 77.36 eV in HBr gas (as given by Beach, 1985); Hf 4f7/2 at 14.2 eV from the Fermi level in hafnium (as given by the X-Ray Data Booklet), with HSE06 made to match r²SCAN on HfCl4 gas instead; O 1s at 539.9 eV in H2O gas (as given by Ozaki et al., 2016). ", "known_errors": "Our lab check was on OH, water and small molecules on oxides, half of them on TiO₂. r²SCAN missed 14 measured shifts between two lines of one element in one sample by 0.30 eV on average, or 11% of their mean size (HSE06 by 0.31 eV and PBEsol by 0.29 eV), and by 1.1 at most, and had the right sign in 14 of the 14 of 0.2 eV or more. It missed 4 distances between lines of unlike elements by 0.34 eV on average, or 0.16% (HSE06 by 0.26 eV and PBEsol by 0.53 eV), and by 0.5 at most. That met our own marks. It had no case like this one, with such a species on this sort of substrate, so these values' errors may be larger. A transition metal's own line in a compound is less sure: r²SCAN missed 6 measured shifts of Ti, Cr, Fe and Co between gases by 0.45 eV on average, or 18% (HSE06 by 0.30 eV). The scale of Hf is set in a metallic crystal, and carries over to other materials less well. On such scales r²SCAN's binding energies of gases were off from measurements by -0.1 to +0.1 eV for Sn, -1.2 to -0.3 eV for Ti, -1.1 to -0.3 eV for Cr, +0.3 to +0.4 eV for Fe and +0.2 to +0.9 eV for Co (at most 0.3%), and no other element was tested. A distance between such a line and another element's has that error too, and shifts between like compounds should be surer. On the molecules by which we chose the PAW files, r²SCAN's shifts differed on average from those of all-electron PySCF, whose whole core relaxes, by 0.08 eV for Br (3%; 4 molecules; 0.01 eV in the final-state part alone), 0.04 eV for Hf (2%; 3 molecules; 0.25 eV in the final-state part alone) and 0.03 eV for O (2%; 8 molecules; 0.05 eV in the final-state part alone). In tests on a few insulators and semiconductors, a line moved by 0.03 eV on average and 0.16 at most with the holes twice as far apart, at the same coverage (21 holes, in PBEsol); by 0.03 eV on average and 0.10 at most with a thicker slab (9 holes, in PBEsol); by 0.01 eV on average and 0.08 at most with a finer k-mesh (15 holes, in PBEsol); by 0.03 eV on average and 0.13 at most with a cutoff of 600 eV and exact projectors (9 holes, in r²SCAN). Between our thin slabs of one compound, the distance of the substrate's own lines from each other varies by up to about 0.4 eV (0.7 in SrTiO₃). No shift of a surface species from a free molecule was checked against measurements, and such a one also has the error of the face's vacuum level. The lines are for this coverage, and include the field of the species in the other cells. In three PBEsol tests outside metals, a quarter of the coverage moved a line by 0.14 to 0.37 eV, or 14 to 27% of the species' change to the vacuum level. A line also depends on its structure: bonds 0.02 Å shorter moved one molecule's Hf 4f by 0.22 eV.", "substrate": {"about": "Its own lines are of a hole on one atom near the clean slab's middle, which is only 7 Å under its outermost atoms, moved by their initial-state shifts to the mean of that element's atoms there.", "binding_energy_eV": {"Hf 4f7/2": {"r²SCAN": 21.88, "HSE06": 21.89, "PBEsol": 21.55}, "O 1s": {"r²SCAN": 535.63, "HSE06": 535.63, "PBEsol": 535.78}}, "standard_deviation_of_those_atoms'_levels_in_r²SCAN_eV": {"Hf": 0.26, "O": 0.31}, "electronic_permittivity_in_the_slab's_middle_in_r²SCAN": 4.3, "change_of_the_vacuum_level_from_the_clean_face's_in_r²SCAN_eV": 0.44}, "lines": [{"line": "Br 3d5/2", "atom": "Br1", "which_is": "Br, bonded to Hf of the surface", "atoms_like_it_with_itself": 1, "bond_lengths_ang": {"surface Hf": [2.62]}, "height_over_the_clean_face's_outermost_heavy_atom_ang": -1.1, "binding_energy_eV": {"r²SCAN": 73.61, "HSE06": 73.62, "PBEsol": 73.65}, "shifts": [{"from": "free HBr's Br bonded to H", "eV": {"r²SCAN": -3.75, "HSE06": -3.74, "PBEsol": -3.72}, "initial-state_part_in_r²SCAN_eV": -1.51, "final-state_part_in_r²SCAN_eV": -2.24}], "in_r²SCAN": {"bader_charge_without_and_with_the_hole_e": [-0.69, 0.08], "species'_gain_of_bader_electrons_with_the_hole": 0.23, "correction_for_the_hole's_images_already_included_eV": 2.62}}, {"line": "Hf 4f7/2", "atom": "Hf2", "which_is": "surface Hf bonded to 5 O and F, and to Br of the species", "atoms_like_it_with_itself": 1, "bond_lengths_ang": {"O": [2.05, 2.06, 2.12, 2.15, 2.74], "F": [2.12], "species Br": [2.62]}, "height_over_the_clean_face's_outermost_heavy_atom_ang": -3.2, "binding_energy_eV": {"r²SCAN": 22.39, "HSE06": 22.4, "PBEsol": 22.0}, "shifts": [{"from": "the substrate's own line", "eV": {"r²SCAN": 0.5, "HSE06": 0.51, "PBEsol": 0.45}, "initial-state_part_in_r²SCAN_eV": 0.49, "final-state_part_in_r²SCAN_eV": 0.01}], "in_r²SCAN": {"bader_charge_without_and_with_the_hole_e": [2.62, 2.71], "correction_for_the_hole's_images_already_included_eV": 2.38}}, {"line": "O 1s", "atom": "O3", "which_is": "surface O bonded to H and 3 Hf", "atoms_like_it_with_itself": 1, "bond_lengths_ang": {"H": [0.97], "Hf": [2.21, 2.34, 2.42]}, "height_over_the_clean_face's_outermost_heavy_atom_ang": -3.3, "binding_energy_eV": {"r²SCAN": 537.99, "HSE06": 538.0, "PBEsol": 537.96}, "shifts": [{"from": "the substrate's own line", "eV": {"r²SCAN": 2.36, "HSE06": 2.37, "PBEsol": 2.18}, "initial-state_part_in_r²SCAN_eV": 1.36, "final-state_part_in_r²SCAN_eV": 1.0}], "in_r²SCAN": {"bader_charge_without_and_with_the_hole_e": [-1.38, -0.88], "correction_for_the_hole's_images_already_included_eV": 2.35}}], "agreement_of_the_functionals": {"shifts_whose_sign_they_agree_on": 3, "shifts_whose_sign_they_disagree_on": 0, "their_mean_span": "0.10 eV, or 5% of the shifts' mean size"}, "clean_face's_top_atoms'_binding_energies_in_r²SCAN_eV": ["Hf bonded to 5 O and F, 3.2 Å deep: 22.53", "O bonded to 3 Hf, 2.7 Å deep: 535.73", "Hf bonded to 6 O and F, 3.5 Å deep: 22.35", "Hf bonded to 5 F and O, 1.8 Å deep: 23.44", "Hf bonded to 3 O and 4 F, 2.7 Å deep: 22.87", "Hf bonded to 4 O and 2 F, 3.4 Å deep: 22.77"], "structure": {"about": "In Å, with z along the outward normal. The atoms with lines are numbered, and the rest of the species and the slab's nearest atoms follow.", "cell_ang": [[11.045, 0.0, 0.0], [-0.301, 10.819, 0.0], [0.0, 0.0, 23.0]], "atoms": ["Br1 0.00 0.00 0.00", "Hf2 -0.91 -1.23 -2.13", "O3 3.72 -0.50 -2.23", "H 3.63 -0.68 -1.28", "O 0.06 0.14 -3.29", "O -1.69 -2.03 -3.86", "O 1.07 -1.99 -2.28", "F -2.63 -1.54 -0.92", "O -2.35 0.30 -2.55", "Hf 1.94 -0.60 -3.54", "Hf 4.26 1.77 -2.35", "Hf 4.92 -2.52 -2.83", "F 5.59 -1.70 -0.93", "F 5.14 0.94 -0.64", "O 2.32 1.48 -3.22", "O 3.07 -2.57 -3.75", "O -0.53 -3.91 -2.56", "O 3.37 -0.15 -5.04", "O -4.99 1.07 -2.97", "O -4.34 -1.49 -3.02", "Hf -4.11 -0.08 -1.59", "Hf -1.35 1.55 -3.90", "O 3.58 -3.89 -1.64", "O -1.86 0.15 -5.29"]}, "run_times": ["the ground state of a slab in VASP, in PBEsol and then r²SCAN and then HSE06, with its answer to a field (99 atoms): 1,863 s on 16 vCPUs (AMD EPYC).", "a core hole of a slab in VASP, in PBEsol and then r²SCAN and then HSE06, 3 runs (99 atoms): 1,129 to 1,565 s each on 16 vCPUs (AMD EPYC, Intel Xeon)."]}